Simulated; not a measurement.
{"formula": "Ba2Sr2Ga3", "space_group": "C2/m", "property": "electric field gradients and quadrupole couplings", "method": {"name": "r²SCAN", "program": "dft", "known_error": "In our tests on 74 crystals, 83 quadrupole couplings of various elements lay typically 10% from the measured ones, and within 25% four times in five, though small ones can be far off."}, "notes": ["The gradients are for atoms at rest. Vzz is the tensor's principal value of largest size. A coupling is the size of eQVzz/h, for the isotope's tabulated quadrupole moment Q (Stone, IAEA, INDC(NDS)-0833, 2021). A site's number counts its element's sites in the structure's order."], "caution": "Some of these results are doubtful; see the notes after them.", "values": {"sites": {"Ba": {"Vzz_1e21_V_per_m2": -5.49, "asymmetry": 0.54, "isotope": "137Ba", "quadrupole_coupling_size_MHz": 31.3, "highest_NQR_line_MHz": 16.4}, "Sr": {"Vzz_1e21_V_per_m2": 5.55, "asymmetry": 0.04, "isotope": "87Sr", "quadrupole_coupling_size_MHz": 40.9, "highest_NQR_line_MHz": 6.82}, "Ga1": {"Vzz_1e21_V_per_m2": -4.86, "asymmetry": 0.85, "Vzz_axis": "at 59° to its shortest bond (to Sr)", "isotope": "69Ga", "quadrupole_coupling_size_MHz": 20.1, "highest_NQR_line_MHz": 11.2}, "Ga2": {"Vzz_1e21_V_per_m2": -8.41, "asymmetry": 0.9, "Vzz_axis": "along a (towards a neighbouring Ga)", "isotope": "69Ga", "quadrupole_coupling_size_MHz": 34.8, "highest_NQR_line_MHz": 19.6}}}, "structure": {"cell": {"a": 15.562, "b": 4.106, "c": 8.685, "beta": 112.43}, "sites": [["Ba", "4i", 0.3251, 0, 0.7264], ["Sr", "4i", 0.4154, 0, 0.2203], ["Ga", "2a", 0, 0, 0], ["Ga", "4i", 0.0776, 0, 0.4757]], "relaxed_in": "r²SCAN", "starting_structure": "a calculated one from the Alexandria database"}, "ground_state": {"method": "r²SCAN", "program": "dft", "energy_above_hull_meV_per_atom": 96, "magnetic_order": "none"}, "notes_on_the_results": {"notes": ["By Löwdin's projections, Ga1's p orbital along the axis of Vzz holds 0.87 electrons, and the two across it 0.65 each on average; Ga2's p orbital along the axis of Vzz holds 0.83 electrons, and the two across it 0.70 each on average. These counts move charge from anions to cations, so they compare only between sites with like neighbours, and to about 0.03 electron. In our tests such counts followed large changes of a gradient, but not always those of about 10%.", "At Ba and Sr, a coarser mesh of k-points may change the gradient by up to a quarter, or by 0.04 × 10²¹ V/m² where it is small.", "Where the asymmetry is near 1, Vzz's sign and axis say little."]}, "run_times": {"this_property": ["r²SCAN single point with electric field gradients, 2 runs (7 atoms): 12 s (864 k-points) and 25 s (1,600 k-points) on 16 vCPUs.", "r²SCAN single point (7 atoms, 441 k-points): 28 s on 16 vCPUs (Intel Xeon).", "Together these used 17 vCPU-minutes."]}}